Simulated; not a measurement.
{"material": "amorphous SiO₂/largely crystalline HfO₂ with an oxide layer of 50% Nd and 50% Sc, at 3.6×10¹⁴ cations/cm²", "family": "thinner and thicker dipole layers between amorphous silica and largely crystalline hafnia", "design": {"dopant": "Sc", "codopant": "Nd", "share": 50, "cations": 4}, "added_cations_1e14_per_cm2": {"Nd": 1.81, "Sc": 1.81}, "method": "Learned potentials made this structure. NEP89 quenched the two films, and PET-MAD relaxed them, and then, with every mass set to 25 u, melted the middle of the stack at 5000 K, held it at 3200 K for 4.5 ps, cooled it to 1400 K in 9 ps and then to 100 K, and relaxed it. r²SCAN in our DFT code at 500 eV (PAW, Γ point, dipole correction) then relaxed it for up to 12 steps, towards 0.12 eV/Å. Atoms tagged 0 stayed where the potentials put them, and those tagged 2 moved as one body. The undoped stacks' and crystalline oxides' values were calculated beforehand in our DFT code, with the same PAW files. A threshold shift is the vacuum step of a blank, which is the same stack with a layer of HfO₂, less this stack's. The learned potential is poor for open 4f shells, so it melted La in place of Nd, and only the DFT relaxation tells the two apart. There Nd is trivalent, with its 4f electrons held in the core, so their levels are left out of the gap. The blank's layer has as many cations as this one. What HSE06 adds to the blank is taken from a blank with eight. No cell was tested for whether bonds still join the silica to the hafnia.", "check_against_measurements": "At this dose the method failed its check. With La, Al and Y, mean shifts from the blank were 0.165 V off, where predicting no shift gives 0.166, though the three came out in the measured order. From the stack with no layer, which wasn't the check's zero, they were 0.05 V off. The measured values were interpolated or scaled from other doses, and the other elements and quantities are unchecked at this one. No measured shift was compared for Nd. Measured with Sc alone, in other stacks: −0.05 V for a whole film of its oxide, with fixed charge taken out (Adachi et al., ECS Transactions 11(4), 157, 2007).", "limits": "There is no silicon channel, gate metal or fixed charge, and the layer was put at the interface by hand. The potentials have no explicit long-range electrostatics. PET-MAD's energies favour large dipoles more than r²SCAN's do, so it probably exaggerates differences between layers. The slab's free faces can set its gap. The melt's height is fixed by an assumed volume for each oxide, which the added thickness mostly repeats.", "note": "This is one small glass. Its step scatters from glass to glass by 0.6 to 1.2 V, depending on the layer, so only the mean of many is a prediction. A state's shares are as our DFT code divides it among the atoms, and another division would give other shares.", "caution": "Some of these results are doubtful; see the notes after them.", "zero_of_the_shifts": "The blank only adds HfO₂ to HfO₂, which should shift nothing, yet its vacuum step lies 0.21 ± 0.05 V from that of the stack with no layer, for an unknown cause. So the zero of these shifts is unsure by about that much, and those from the blank were mostly more negative than the measured ones.", "threshold_shift_of_all_cells_V": {"mean": -0.239, "standard_error": 0.07, "cells": 127, "mean_from_the_stack_with_no_layer": -0.028}, "r2SCAN": {"vacuum_step_hafnia_less_silica_eV": -1.207, "slab_gap_eV": 4.206, "highest_filled_state_shares": {"O": 0.93, "Si": 0.0, "Hf": 0.06, "Nd": 0.0, "Sc": 0.0}, "lowest_empty_state_shares": {"O": 0.37, "Si": 0.0, "Hf": 0.57, "Nd": 0.0, "Sc": 0.06}, "threshold_shift_V": -0.499, "largest_force_left_eV_per_angstrom": 0.088, "dopants": {"Nd": {"effective_coordination_number": 4.99, "oxygen_bond_angstrom": 2.357, "share_of_its_oxygens_on_Si": 0.5, "share_of_its_oxygens_on_Hf": 0.4}, "Sc": {"effective_coordination_number": 4.67, "oxygen_bond_angstrom": 2.073, "share_of_its_oxygens_on_Si": 0.6, "share_of_its_oxygens_on_Hf": 0.5}}, "Si_O_Si_bridges": 40, "oxygens_on_one_Si": 16, "O_O_bonds": 0}, "structure_from_the_learned_potentials": {"cell_angstrom": [10.5, 10.5, 28.0], "elements": "O O O O O Si Si O Si Si Si Si O O O O O O Si O O O Si O Si Si O Si Si O O O O O O Si O O O O Si O O O O Si Si Si O O O Si Si Si O O O O O O O Si O O O Si O O Si Si O O Hf Hf O Hf Hf O Hf O O O O O Hf O O O O Hf O O Hf Hf Hf Hf Hf O Hf O O Hf Hf O O O O O O O O Hf O O Hf O Hf O O O O O Hf O O Hf O O O O O Hf O O O O Hf O Hf O O O Hf O O O Nd Sc O O Nd O Sc O", "tags": "1110001010101101001111000100110001011100111010110101001111011100011100002121211222111211111221211111222121112222222222212111111221222111211212221111111111", "positions_angstrom": [[9.321, 9.857, 10.654], [1.543, 7.556, 10.358], [2.523, 9.635, 12.682], [3.056, 2.138, 5.531], [9.836, 2.84, 7.824], [6.588, 8.017, 8.78], [7.909, 6.774, 14.352], [6.633, 6.939, 7.576], [2.913, 8.21, 9.668], [5.746, 5.693, 7.088], [7.056, 3.526, 11.068], [9.728, 3.36, 6.269], [10.347, 8.324, 8.678], [5.641, 1.787, 14.314], [7.892, 8.933, 8.626], [3.972, 3.488, 13.354], [4.562, 0.267, 6.698], [6.863, 2.815, 7.764], [7.865, 6.525, 11.107], [1.484, 3.431, 14.411], [7.417, 5.042, 10.692], [6.762, 7.432, 10.291], [1.737, 2.535, 6.364], [1.404, 1.349, 7.441], [3.181, 6.99, 6.944], [0.177, 7.015, 9.593], [0.522, 5.616, 8.773], [4.098, 9.515, 7.565], [1.282, 9.734, 13.72], [5.587, 9.941, 16.042], [2.936, 9.624, 8.716], [5.341, 8.984, 8.454], [10.031, 4.957, 6.394], [9.838, 1.427, 12.377], [1.696, 6.51, 6.543], [10.006, 2.556, 11.161], [3.925, 8.371, 10.939], [3.647, 7.309, 13.446], [3.284, 7.019, 8.578], [5.412, 4.876, 8.45], [5.678, 10.446, 17.603], [0.368, 1.838, 9.961], [8.549, 5.415, 15.011], [1.871, 3.975, 7.133], [6.617, 3.503, 12.632], [6.883, 3.196, 6.169], [0.194, 7.309, 14.914], [5.523, 3.366, 13.848], [3.531, 8.483, 6.442], [1.283, 8.516, 14.786], [0.426, 2.668, 5.409], [3.831, 8.654, 12.558], [5.512, 3.273, 8.564], [0.095, 1.511, 8.396], [9.149, 7.824, 14.713], [7.788, 6.73, 12.703], [9.413, 6.77, 10.586], [5.753, 4.345, 15.116], [6.562, 4.777, 6.039], [7.772, 10.286, 12.749], [10.389, 9.539, 12.944], [9.281, 9.493, 9.089], [9.449, 0.382, 8.298], [4.343, 6.039, 6.364], [8.344, 2.953, 5.561], [9.258, 10.378, 12.176], [5.817, 2.961, 10.137], [3.763, 6.558, 16.457], [0.892, 5.282, 7.234], [4.426, 1.811, 6.322], [4.299, 2.592, 7.745], [5.72, 2.302, 5.474], [7.306, 1.662, 22.161], [0.239, 2.669, 18.463], [2.054, 0.518, 22.581], [0.25, 8.012, 18.476], [3.806, 1.669, 22.161], [3.008, 1.693, 16.455], [8.937, 10.468, 17.269], [2.05, 5.772, 22.589], [0.303, 2.922, 20.582], [9.054, 8.212, 22.53], [5.321, 6.755, 18.47], [0.218, 9.386, 17.027], [3.603, 2.634, 18.336], [5.558, 0.518, 22.584], [7.225, 5.804, 17.382], [1.903, 1.492, 18.734], [8.338, 0.582, 15.341], [7.524, 2.742, 18.429], [9.122, 9.263, 19.027], [0.301, 5.447, 20.774], [3.801, 6.922, 22.158], [1.921, 0.103, 17.182], [9.054, 9.58, 21.052], [5.354, 5.224, 16.889], [7.31, 7.618, 18.467], [8.294, 3.297, 16.68], [9.088, 5.221, 16.977], [2.003, 4.095, 18.892], [9.051, 5.77, 22.591], [0.303, 1.665, 22.162], [5.555, 9.583, 21.056], [7.719, 8.817, 17.029], [5.553, 5.774, 22.588], [2.047, 9.335, 18.926], [5.601, 9.234, 18.741], [5.6, 3.723, 18.504], [7.306, 0.197, 20.763], [5.553, 2.96, 22.536], [9.054, 2.957, 22.544], [2.053, 9.586, 21.052], [2.05, 8.213, 22.524], [0.302, 8.173, 20.571], [7.304, 6.919, 22.161], [0.302, 0.2, 20.766], [9.053, 4.329, 21.069], [7.313, 2.92, 20.582], [5.55, 8.214, 22.53], [6.449, 7.23, 14.95], [3.804, 8.174, 20.572], [5.033, 9.397, 13.423], [2.01, 5.313, 17.185], [3.344, 9.113, 16.742], [0.374, 6.657, 16.456], [6.631, 0.094, 14.367], [0.377, 4.087, 16.904], [7.308, 8.169, 20.574], [3.802, 5.446, 20.775], [4.596, 0.949, 18.226], [3.807, 0.2, 20.768], [5.553, 4.334, 21.066], [2.055, 2.96, 22.536], [1.457, 0.629, 14.516], [9.119, 1.475, 18.782], [9.084, 4.082, 18.948], [0.302, 6.921, 22.158], [2.013, 6.772, 18.547], [3.688, 7.961, 18.361], [9.052, 0.513, 22.582], [3.597, 4.106, 16.914], [7.305, 5.446, 20.774], [2.05, 4.333, 21.065], [3.805, 2.922, 20.579], [0.27, 3.811, 11.76], [9.223, 6.709, 18.484], [2.018, 4.983, 12.748], [4.608, 8.061, 15.148], [0.646, 6.177, 13.885], [0.15, 1.371, 16.802], [9.913, 2.494, 14.869], [8.422, 2.712, 10.754], [2.89, 2.129, 14.574], [7.014, 0.864, 17.722]]}, "structure_after_r2SCAN": {"cell_angstrom": [10.5, 10.5, 28.0], "elements": "O O O O O Si Si O Si Si Si Si O O O O O O Si O O O Si O Si Si O Si Si O O O O O O Si O O O O Si O O O O Si Si Si O O O Si Si Si O O O O O O O Si O O O Si O O Si Si O O Hf Hf O Hf Hf O Hf O O O O O Hf O O O O Hf O O Hf Hf Hf Hf Hf O Hf O O Hf Hf O O O O O O O O Hf O O Hf O Hf O O O O O Hf O O Hf O O O O O Hf O O O O Hf O Hf O O O Hf O O O Nd Sc O O Nd O Sc O", "tags": "1110001010101101001111000100110001011100111010110101001111011100011100002121211222111211111221211111222121112222222222212111111221222111211212221111111111", "positions_angstrom": [[9.475, 9.746, 10.578], [1.494, 7.616, 10.302], [2.504, 9.34, 12.581], [3.056, 2.138, 5.531], [9.836, 2.84, 7.824], [6.588, 8.017, 8.78], [7.888, 6.446, 14.235], [6.633, 6.939, 7.576], [2.885, 8.205, 9.635], [5.746, 5.693, 7.088], [7.101, 3.396, 10.985], [9.728, 3.36, 6.269], [10.327, 8.266, 8.541], [5.586, 1.474, 14.097], [7.892, 8.933, 8.626], [4.004, 3.213, 13.148], [4.562, 0.267, 6.698], [6.863, 2.815, 7.764], [7.856, 6.402, 11.012], [1.574, 3.085, 14.29], [7.476, 4.902, 10.573], [6.75, 7.34, 10.248], [1.737, 2.535, 6.364], [1.404, 1.349, 7.441], [3.181, 6.99, 6.944], [0.154, 7.022, 9.547], [0.522, 5.616, 8.773], [4.098, 9.515, 7.565], [1.268, 9.416, 13.623], [5.588, 9.583, 15.834], [2.936, 9.624, 8.716], [5.341, 8.984, 8.454], [10.031, 4.957, 6.394], [9.801, 1.251, 12.346], [1.696, 6.51, 6.543], [9.99, 2.403, 11.144], [3.971, 8.248, 10.833], [3.639, 6.985, 13.256], [3.284, 7.019, 8.578], [5.412, 4.876, 8.45], [5.66, 10.051, 17.403], [0.415, 1.756, 9.957], [8.53, 5.066, 14.829], [1.871, 3.975, 7.133], [6.69, 3.301, 12.547], [6.883, 3.196, 6.169], [0.18, 6.959, 14.751], [5.535, 3.074, 13.679], [3.531, 8.483, 6.442], [1.278, 8.162, 14.633], [0.426, 2.668, 5.409], [3.824, 8.376, 12.447], [5.512, 3.273, 8.564], [0.095, 1.511, 8.396], [9.138, 7.484, 14.59], [7.74, 6.52, 12.604], [9.383, 6.75, 10.512], [5.764, 3.986, 14.976], [6.562, 4.777, 6.039], [7.728, 10.043, 12.537], [10.335, 9.334, 12.914], [9.313, 9.456, 9.012], [9.449, 0.382, 8.298], [4.343, 6.039, 6.364], [8.344, 2.953, 5.561], [9.253, 10.189, 12.099], [5.797, 2.897, 10.112], [3.73, 6.182, 16.258], [0.892, 5.282, 7.234], [4.426, 1.811, 6.322], [4.299, 2.592, 7.745], [5.72, 2.302, 5.474], [7.28, 1.216, 21.922], [0.221, 2.251, 18.244], [2.027, 0.072, 22.342], [0.238, 7.6, 18.24], [3.779, 1.223, 21.922], [3.052, 1.299, 16.259], [8.92, 10.069, 17.042], [2.024, 5.326, 22.35], [0.276, 2.476, 20.343], [9.027, 7.766, 22.291], [5.299, 6.366, 18.26], [0.2, 8.998, 16.814], [3.597, 2.226, 18.117], [5.532, 0.072, 22.345], [7.213, 5.373, 17.225], [1.89, 1.074, 18.505], [8.333, 0.256, 15.13], [7.5, 2.336, 18.189], [9.08, 8.829, 18.784], [0.274, 5.001, 20.535], [3.774, 6.476, 21.92], [1.914, -0.29, 16.946], [9.027, 9.134, 20.813], [5.331, 4.861, 16.724], [7.31, 7.225, 18.242], [8.297, 2.885, 16.441], [9.068, 4.83, 16.779], [1.97, 3.672, 18.65], [9.024, 5.324, 22.352], [0.276, 1.219, 21.923], [5.528, 9.137, 20.817], [7.699, 8.417, 16.791], [5.526, 5.328, 22.349], [2.021, 8.914, 18.685], [5.594, 8.825, 18.514], [5.581, 3.322, 18.314], [7.279, -0.249, 20.524], [5.526, 2.514, 22.297], [9.028, 2.511, 22.305], [2.026, 9.14, 20.813], [2.023, 7.767, 22.286], [0.276, 7.727, 20.333], [7.277, 6.473, 21.922], [0.276, -0.246, 20.527], [9.026, 3.883, 20.83], [7.286, 2.474, 20.344], [5.523, 7.768, 22.292], [6.418, 6.826, 14.853], [3.778, 7.728, 20.333], [5.032, 9.081, 13.304], [1.989, 4.891, 16.957], [3.354, 8.734, 16.525], [0.362, 6.277, 16.272], [6.617, -0.201, 14.188], [0.346, 3.678, 16.67], [7.282, 7.723, 20.335], [3.776, 5.0, 20.536], [4.581, 0.537, 18.046], [3.78, -0.246, 20.529], [5.527, 3.888, 20.827], [2.029, 2.514, 22.297], [1.497, 0.281, 14.451], [9.094, 1.06, 18.557], [9.066, 3.656, 18.713], [0.275, 6.475, 21.919], [1.991, 6.348, 18.324], [3.651, 7.547, 18.136], [9.026, 0.067, 22.343], [3.59, 3.719, 16.705], [7.279, 5.0, 20.536], [2.024, 3.887, 20.826], [3.779, 2.476, 20.34], [0.226, 3.655, 11.751], [9.214, 6.296, 18.273], [2.056, 4.624, 12.69], [4.605, 7.705, 14.993], [0.63, 5.864, 13.703], [0.137, 0.975, 16.598], [9.957, 2.145, 14.769], [8.433, 2.538, 10.655], [2.974, 1.768, 14.394], [6.996, 0.466, 17.509]]}, "notes_on_the_results": {"known_limit": "Where our DFT code holds a lanthanide's 4f shell in the core, it uses pslibrary's PAW files with an added f projector. That projector was set by agreement with VASP, so a repeat in VASP isn't wholly independent. "}, "run_times": ["melt and quench of 2 cells with the learned potential PET-MAD, 64 runs (154 atoms): 2,997 to 4,966 s each on 4 vCPUs (AMD EPYC, Intel Xeon).", "r²SCAN relaxation in our DFT code, 128 runs (154 atoms): 98 to 805 s each on 16 vCPUs (AMD EPYC, Intel Xeon).", "HSE06 single point in our DFT code, 4 runs (154 atoms): 372 to 585 s each on 16 vCPUs (AMD EPYC)."]}